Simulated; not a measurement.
{"material": "amorphous Zr₃₆La₂₆Nb₂₃Y₁₅ oxide", "nominal_atomic_percent": {"La": 8.93, "Nb": 7.9, "O": 65.64, "Y": 5.15, "Zr": 12.37}, "how_its_cells_were_made": "The learned potential PET-MAD-S 1.6 cooled 6 melts of about 100 atoms (starting temperature 3800 to 4400 K) at 84 to 96 K/ps, with its pressure corrected to DFT's, to 45% of their starting temperature, and then to 300 K in a few ps. VASP, in r²SCAN+rVV10 without spin, then relaxed each glass's atoms and volume at 0 K. Springs kept the hot anions from pairing. So fast a quench leaves more disorder than a real glass has, and the composition may really crystallise or unmix.", "cell": "Number 5 of 6. One cell's values scatter about the glass's.", "atoms_in_the_cell": {"La": 9, "Nb": 8, "O": 67, "Y": 5, "Zr": 13}, "structure": {"method": "A learned potential's quench, last relaxed in r²SCAN+rVV10 by our DFT code.", "cubic_cell_side_angstrom": 11.307, "positions_angstrom": {"La": [[10.72, 8.5, 5.33], [1.91, 2.65, 3.02], [6.66, 1.37, 8.27], [9.86, 4.77, 5.13], [6.13, 5.64, 5.99], [2.17, 10.9, 8.72], [4.61, 0.21, 1.46], [8.37, 10.24, 2.18], [4.6, 5.1, 1.7]], "Nb": [[10.12, 0.84, 4.19], [8.06, 7.13, 3.45], [9.18, 3.91, 8.61], [3.87, 2.37, 10.64], [6.77, 2.49, 3.97], [3.83, 3.12, 6.94], [9.11, 7.0, 8.19], [10.53, 2.85, 0.93]], "O": [[4.31, 1.17, 7.39], [10.69, 1.16, 0.11], [7.91, 7.52, 1.49], [5.49, 1.57, 10.49], [9.46, 8.48, 3.35], [0.78, 3.88, 4.8], [8.31, 5.33, 7.44], [4.88, 8.53, 10.25], [8.53, 6.88, 5.27], [5.52, 6.39, 8.31], [6.81, 10.12, 8.19], [5.46, 0.9, 3.46], [3.03, 2.9, 8.97], [9.23, 5.65, 9.74], [6.18, 6.53, 3.67], [2.82, 1.98, 5.52], [10.57, 6.76, 0.67], [8.94, 8.78, 7.31], [6.54, 0.37, 5.97], [7.49, 3.53, 9.44], [10.36, 7.92, 9.34], [10.69, 10.5, 9.32], [1.65, 8.86, 9.97], [10.72, 2.3, 2.71], [5.42, 3.68, 7.86], [10.8, 10.85, 2.71], [0.48, 6.48, 4.29], [2.69, 4.91, 3.25], [1.16, 8.63, 1.54], [3.62, 2.7, 1.19], [9.38, 10.66, 5.1], [7.55, 7.92, 9.4], [4.53, 4.33, 10.68], [5.35, 2.64, 5.36], [4.29, 9.93, 4.88], [6.0, 8.06, 6.33], [6.35, 9.97, 1.02], [1.21, 9.31, 7.15], [0.67, 0.82, 4.76], [2.95, 0.66, 10.71], [10.76, 4.02, 7.4], [3.59, 7.31, 4.53], [10.5, 3.27, 9.96], [6.8, 5.92, 11.17], [8.96, 3.81, 0.84], [7.68, 3.84, 4.95], [5.09, 7.51, 1.47], [2.01, 3.94, 6.97], [8.27, 1.27, 3.4], [2.71, 6.27, 0.91], [1.53, 6.03, 9.38], [10.68, 6.75, 7.13], [3.82, 9.39, 7.69], [0.71, 3.96, 1.06], [10.05, 2.27, 5.45], [1.51, 9.3, 4.56], [6.89, 9.05, 3.74], [9.04, 2.13, 7.97], [0.64, 1.48, 8.11], [8.86, 9.42, 11.26], [6.22, 3.46, 2.58], [2.5, 0.52, 2.52], [9.04, 5.63, 2.84], [4.01, 4.73, 5.81], [8.37, 0.4, 9.68], [2.15, 6.93, 6.71], [3.58, 9.46, 2.21]], "Y": [[7.39, 9.72, 5.88], [11.01, 8.83, 11.24], [1.13, 4.05, 9.0], [0.93, 6.18, 2.05], [3.14, 8.21, 0.34]], "Zr": [[2.9, 8.71, 5.96], [6.52, 8.17, 0.12], [10.26, 1.13, 9.4], [1.47, 10.19, 2.83], [4.93, 8.36, 3.43], [2.16, 5.48, 5.17], [4.65, 0.61, 5.34], [0.7, 2.34, 6.2], [0.99, 7.58, 8.39], [5.55, 8.46, 8.27], [8.82, 5.82, 0.61], [6.01, 4.92, 9.55], [8.67, 9.79, 9.27]]}}, "density": {"method": "The volume that VASP's r²SCAN+rVV10 gave after the learned potential's quench.", "known_error": "It was 4% from the measured density (root mean square) in 45 oxide glasses and dense films.", "g_per_cm3": 5.39}, "thermal_conductivity": {"method": "Calculated by the harmonic theory of Allen and Feldman, in r²SCAN+rVV10 without spin, by our plane-wave PAW DFT code. That relaxed the cell's atoms again at its volume, to 0.003 eV/Å, and found its force constants by perturbation theory, at 500 eV and Γ. They were interpolated to 4×4×4 wavevectors, with the long-ranged forces of the Born charges. A mode's diffusivity sums its couplings to the others by the heat flux, and we gave that sum's delta function a Gaussian's standard deviation of 1 meV, which is four spacings of the lower half of the modes. The modes have Bose–Einstein statistics, and the structure is frozen at every temperature. Anharmonicity, the long free paths of sound waves, any electrons' heat and a film's interfaces are left out.", "known_error": "It usually reads low, and it failed its check on films. For about 55 bulk oxide glasses at room temperature, it gave a median 0.8 of the measured value, and 0.65 to 1.1 for eight in ten. About a quarter of those were measured as diffusivities, which we multiplied by our own heat capacities. For 19 oxide and nitride films the median was 0.8 too, but that range was 0.5 to 1.6, and it predicted the changes between one laboratory's films no better than assuming none. In–Zn and In–Ga–Zn oxides read 0.45 to 0.75, and no oxide of Hf or Zr could be checked. Other temperatures are nearly unchecked, and the cold values can be much lower still, as Si₃N₄'s was at 100 K.", "at_300_k_w_per_m_k": 0.809, "along_x_y_and_z_at_300_k_w_per_m_k": [0.829, 0.82, 0.78], "by_temperature_w_per_m_k": {"100 K": 0.413, "150 K": 0.569, "200 K": 0.68, "250 K": 0.756, "300 K": 0.809, "400 K": 0.874, "500 K": 0.91, "600 K": 0.931}}, "dielectric_response": {"method": "Perturbation theory in r²SCAN+rVV10 by our DFT code, on a shifted 2×2×2 mesh, with the ions' part from the harmonic modes at Γ. One soft mode can dominate that part in a cell.", "known_error": "These weren't themselves checked against measurements. In 356 oxide cells both constants were a median 2% above those of a method in VASP, whose static constant erred by about 25% against measured oxides. That one was 1.6 to 1.8 times too high for five of nine films with much La or Zr, and only 0.4 to 0.6 of the four highest measured constants, those of Nb₂O₅, SrTa₂O₆, LaLuO₃ and a bismuth borate.", "electronic_dielectric_constant": 4.37, "static_dielectric_constant": 21.6, "mean_born_charges_e": {"La": 4.32, "Nb": 5.69, "O": -2.52, "Y": 3.87, "Zr": 4.98}}, "run_times": ["r²SCAN+rVV10 relaxation, perturbation theory with a field and Allen–Feldman sums in our DFT code (102 atoms): 586 s on 16 vCPUs (AMD EPYC)."]}